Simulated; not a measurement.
{"formula": "UMo5O16", "space_group": "P2", "property": "spontaneous polarisation and its reversal", "method": {"name": "r²SCAN+U (U = 1 eV on uranium and 2.7 eV on Mo), with a search for a non-polar structure from which the Berry phase could be followed, at 0 K", "program": "The DFT code, with our own scripts for that search", "known_error": "The error of these figures isn't known, since our tests against measurement counted no such run."}, "notes": ["References were sought only in the cell of the crystal's magnetic order. An antipolar order that needs a larger cell wasn't tried, and could lie far lower, even below the crystal.", "Spin–orbit coupling, which the path leaves out, may narrow the gap along it, and if it closes the gap the polarisation doesn't hold.", "The remaining notes are on the crystal's structure and ground state.", "The ground state's moments on uranium are the spins alone, without the orbital moments that spin–orbit coupling brings. The real moments on uranium, and their order, may be quite different, or they may vanish.", "The gap in r²SCAN+U may be too narrow, but a U on Mo or W can also open a gap in a crystal that is really a metal.", "r²SCAN+U can choose the wrong magnetic order, or give one to a crystal that really has none."], "caution": "Some of these results are doubtful; see the notes after them.", "structure": {"cell": {"a": 7.201, "b": 4.122, "c": 9.889, "beta": 91.48}, "sites": [["U", "1a", 0, 0.002, 0], ["Mo", "1c", 0.5, 0.1079, 0], ["Mo", "2e", 0.2541, 0.1007, 0.3224], ["Mo", "2e", 0.2431, 0.9016, 0.6857], ["O", "1a", 0, 0.5019, 0], ["O", "1c", 0.5, 0.52, 0], ["O", "2e", 0.0062, 1.0015, 0.2472], ["O", "2e", 0.1905, 1.0106, 0.4948], ["O", "2e", 0.2525, 0.5141, 0.3173], ["O", "2e", 0.2407, 0.4908, 0.6813], ["O", "2e", 0.2876, 0.0204, 0.1213], ["O", "2e", 0.2873, -0.0001, 0.8774], ["O", "2e", 0.501, 0.0124, 0.3463]], "relaxed_in": "r²SCAN+U (U = 1 eV on uranium and 2.7 eV on Mo)", "starting_structure": "a measured one from the Crystallography Open Database"}, "values": {"spontaneous_polarisation_μC_per_cm2": null, "switching_barrier_upper_bound_meV_per_atom": null, "polar_well_depth_upper_bound_meV_per_atom": null, "ideal_switching_field_upper_bound_MV_per_cm": null}, "ground_state": {"method": "r²SCAN+U", "program": "dft", "energy_above_hull_meV_per_atom": 0, "magnetic_order": "antiferromagnetic"}, "notes_on_the_results": {"notes": ["No firm polarisation or barrier is given. The reference is a non-polar structure halfway to the reversed crystal, but it came out with no gap, or one under 0.15 eV, which in a magnet may be a failing of the calculation. Followed across the little gap that is left, its path gives a polarisation of 15.9 μC/cm² along +b and a barrier of 100 meV per atom, which are too unsure to be given as values. Each atom is taken straight to a nearby place of its kind in the reversed copy, so routes on which a group turns far, and most on which layers slide, aren't tried.", "Relaxed with its symmetry held, the reference has space group P2/m, and came out 100 meV per atom above the crystal.", "With its own axes and origin, it has a = 7.388 Å, b = 3.839 Å, c = 10.089 Å and beta = 91.34°, with U at 1a (0, 0, 0), Mo at 1d (0.5, 0, 0), Mo at 2m (0.2361, 0, 0.6893), Mo at 2m (0.2586, 0, 0.3212), O at 1b (0, 0.5, 0), O at 1e (0.5, 0.5, 0), O at 2m (0.0051, 0, 0.2409), O at 2m (0.191, 0, 0.4903), O at 2m (0.2849, 0, 0.8768), O at 2m (0.2863, 0, 0.117), O at 2m (0.4999, 0, 0.345), O at 2n (0.2391, 0.5, 0.6781) and O at 2n (0.2474, 0.5, 0.3091).", "This reference did relax, but we give no depth for the polar well where a calculation on its route failed or is in doubt.", "With a U this crystal's electrons have several states, which weren't searched again in the reference. That could therefore lie lower, so its energy, the well's depth and the field aren't given as values. Where a reference slides back into the crystal, it is relaxed again from a symmetric filling of the orbitals, which can leave it tens of meV per atom too high."]}, "run_times": {"this_property": ["r²SCAN+U relaxation, 3 runs (44 atoms, spin-polarised): from 83 s (36 k-points, 2 steps) to 19 min (24 k-points, 19 steps) on 16 vCPUs (AMD EPYC), summing to 31 min.", "r²SCAN+U single point, 2 runs (44 atoms, 75 k-points, spin-polarised): 1.9 to 4.2 min each on 16 vCPUs (AMD EPYC).", "r²SCAN+U single point with band energies, 2 runs (44 atoms, 75 k-points, spin-polarised): 4.5 min (bands at 30 k-points) and 8.4 min (bands at 76 k-points) on 16 vCPUs (AMD EPYC).", "r²SCAN+U single point with Berry-phase polarisation, 7 runs (44 atoms, 4×4×4 k-mesh, spin-polarised): 5.0 to 6.0 min each on 16 vCPUs (AMD EPYC), summing to 40 min.", "Together these used 24 vCPU-hours."]}}